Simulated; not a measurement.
{"formula": "MgRhIn5", "space_group": "P4/mmm", "property": "Bader charges", "method": {"name": "r²SCAN, with Bader's analysis of the density", "program": "our DFT code", "known_error": "In our tests on over 100 crystals, our DFT code's and VASP's mean charges of an element differed by 0.01 e in the median, and by about 0.3 e at most, in perchlorates, where our DFT code's match a calculation with all the electrons."}, "notes": ["Sites are numbered by element in the order of the structure's list, and are given only where an element's atoms differ by 0.05 e or more.", "A Bader charge is not an oxidation state: in a salt it's usually smaller, and in an alloy it also counts how the atoms share the space.", "Our own script averages the atoms' charges, and gives any maximum of the density on a bond between two like atoms of a non-metal or metalloid to those atoms.", "Electrons between the atoms, as in an electride, count as an atom's unless the density has a maximum there."], "structure": {"cell": {"a": 4.567, "c": 7.554}, "sites": [["Mg", "1a", 0, 0, 0], ["Rh", "1b", 0, 0, 0.5], ["In", "1c", 0.5, 0.5, 0], ["In", "4i", 0, 0.5, 0.2973]], "relaxed_in": "r²SCAN", "starting_structure": "a calculated one from the Alexandria database"}, "values": {"mean_charges_e": {"Mg": 1.52, "Rh": -0.95, "In": -0.11}, "charges_of_unlike_sites_e": {"In1": -0.67, "In2": 0.03}, "mean_basin_volumes_Å3": {"Mg": 7.6, "Rh": 21.6, "In": 25.7}}, "ground_state": {"method": "r²SCAN", "program": "our DFT code", "energy_above_hull_meV_per_atom": 60, "magnetic_order": "none"}, "run_times": {"this_property": ["Our DFT code, r²SCAN single point with Bader charges (7 atoms, 576 k-points): 19 s on 4 vCPUs (AMD EPYC)."]}}